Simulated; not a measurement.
{"formula": "Sc3Zn2Ga3", "space_group": "Cmcm", "property": "electric field gradients and quadrupole couplings", "method": {"name": "r²SCAN", "program": "dft", "known_error": "In our tests on 74 crystals, none a known magnet or with a U, 83 quadrupole couplings lay typically 10% from the measured ones, but small ones can be far off, and in four salts with nearly degenerate d orbitals Fe's Mössbauer splittings were mostly 1.6 to 3 times too large."}, "notes": ["The gradients are for atoms at rest. Vzz is the tensor's principal value of largest size. A coupling is the size of eQVzz/h, for the isotope's tabulated quadrupole moment Q (Stone, IAEA, INDC(NDS)-0833, 2021). A site's number counts its element's sites in the structure's order.", "The gradients are those of the magnetic state, whose order, uneven filling of the orbitals or slight distortion can give a site a gradient or an asymmetry that the structure's symmetry forbids. Where it makes a site's atoms differ, the largest is given. An NQR line leaves out the hyperfine field of that order, which would split it."], "caution": "Some of these results are doubtful; see the notes after them.", "values": {"sites": {"Sc1": {"Vzz_1e21_V_per_m2": 2.38, "asymmetry": 0.25, "isotope": "45Sc", "quadrupole_coupling_size_MHz": 12.7, "highest_NQR_line_MHz": 2.7}, "Sc2": {"Vzz_1e21_V_per_m2": 1.74, "asymmetry": 0.66, "isotope": "45Sc", "quadrupole_coupling_size_MHz": 9.27, "highest_NQR_line_MHz": 1.9}, "Zn": {"Vzz_1e21_V_per_m2": 3.1, "asymmetry": 0.32, "isotope": "67Zn", "quadrupole_coupling_size_MHz": 9.15, "highest_NQR_line_MHz": 2.69}, "Ga1": {"Vzz_1e21_V_per_m2": -4.88, "asymmetry": 0.63, "Vzz_axis": "along a", "isotope": "69Ga", "quadrupole_coupling_size_MHz": 20.2, "highest_NQR_line_MHz": 10.7}, "Ga2": {"Vzz_1e21_V_per_m2": 4.91, "asymmetry": 0.13, "Vzz_axis": "at 70° to its shortest bond (to Zn)", "isotope": "69Ga", "quadrupole_coupling_size_MHz": 20.3, "highest_NQR_line_MHz": 10.2}}}, "structure": {"cell": {"a": 4.146, "b": 10.136, "c": 13.697}, "sites": [["Sc", "4c", 0, 0.1458, 0.25], ["Sc", "8f", 0, 0.4193, 0.1145], ["Zn", "8f", 0, 0.2872, 0.5991], ["Ga", "4c", 0, 0.8573, 0.25], ["Ga", "8f", 0, 0.1084, 0.043]], "relaxed_in": "r²SCAN", "starting_structure": "a calculated one from the Alexandria database"}, "ground_state": {"method": "r²SCAN", "program": "dft", "energy_above_hull_meV_per_atom": 48, "magnetic_order": "ferromagnetic", "kind_of_order_is_decided_in_this_method": false}, "notes_on_the_results": {"notes": ["By Löwdin's projections, Ga1's p orbital along the axis of Vzz holds 1.06 electrons, and the two across it 1.00 each on average; Ga2's p orbital along the axis of Vzz holds 0.92 electrons, and the two across it 1.06 each on average. These counts move charge from anions to cations, so they compare only between sites with like neighbours, and to about 0.03 electron. In our tests an imbalance of under 0.2 electron followed the gradient poorly.", "At Sc1, Sc2 and Zn, a coarser mesh of k-points may change the gradient by up to a quarter, or by 0.04 × 10²¹ V/m² where it is small.", "The remaining notes are on the crystal's structure and ground state.", "The magnetic order is undecided, since the lowest states are too close to rank with confidence. DFT often gives a metal weak moments that the real one lacks, so this one's may not be real."]}, "run_times": {"this_property": ["r²SCAN single point with electric field gradients, 2 runs (16 atoms, spin-polarised): 41 s (324 k-points) and 91 s (768 k-points) on 16 vCPUs (AMD EPYC).", "r²SCAN single point (16 atoms, 300 k-points, spin-polarised): 56 s on 16 vCPUs (AMD EPYC).", "Together these used 50 vCPU-minutes."]}}